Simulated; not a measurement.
{"formula": "Cs2ReBrCl5", "space_group": "I4mm", "property": "refractive index and optical absorption", "method": {"name": "r²SCAN+rVV10 by independent particles, moved to HSE06's gap, without excitons, local fields, phonons or spin–orbit coupling", "program": "dft", "known_error": "We have no test on magnets, and in our tests on 54 other crystals with direct gaps over 1.2 eV, it missed the refractive index measured below the gap by 3% on average."}, "notes": ["In a magnet one shift for all transitions is crude, and those within an ion's own shell, which colour many such crystals, are missing. If p, d or f levels of Re form a band edge, spin–orbit coupling mixes them, which can brighten a weak or forbidden transition, though not one that parity forbids.", "Spin–orbit coupling, which is left out, may change the gap and this spectrum.", "The onsets share the error of HSE06's gap. In our one test on a magnet of a 4d or 5d metal HSE06's gap was about 2 eV wider than the measured one, and in 44 magnetic insulators of 3d metals it missed by 0.7 eV on average.", "The remaining notes are on the crystal's structure and ground state.", "Without a U, the gap in r²SCAN+rVV10 of a compound with moments on an open d shell can be several times too narrow.", "With spin–orbit coupling a gap in r²SCAN+rVV10 is usually too narrow, so it needn't be nearer the real one than the gap without.", "The magnetic orders were compared without spin–orbit coupling, which is strong on Re, and can change which is lowest.", "r²SCAN+rVV10 can choose the wrong magnetic order, or give one to a crystal that really has none."], "values": {"refractive_index_at_long_wavelengths": 1.86, "electronic_permittivity": 3.46, "refractive_index_at_589_nm": 1.91, "refractive_index_at_589_nm_by_polarisation": {"across c": 1.9, "along c": 1.94}, "birefringence_at_long_wavelengths": 0.036, "birefringence_at_589_nm": 0.048, "abbe_number": 20, "onset_of_direct_absorption_at_1_per_μm_eV": 3.2, "onset_above_band_gap_eV": 0.18, "onset_of_direct_absorption_at_10_per_μm_eV": 3.26, "direct_absorption_at_589_nm_per_μm": 0, "efficiency_of_an_ideal_solar_cell_0.5_μm_thick_by_direct_absorption_percent": 1.4}, "structure": {"cell": {"a": 7.301, "c": 10.128}, "sites": [["Cs", "4b", 0, 0.5, 0], ["Re", "2a", 0, 0, 0.2501], ["Br", "2a", 0, 0, 0.0013], ["Cl", "2a", 0, 0, 0.4841], ["Cl", "8c", 0.2295, 0.2295, 0.2498]], "relaxed_in": "r²SCAN+rVV10", "starting_structure": "a calculated one from the Alexandria database"}, "ground_state": {"method": "r²SCAN+rVV10", "program": "dft", "energy_above_hull_meV_per_atom": 2, "magnetic_order": "antiferromagnetic"}, "notes_on_the_results": {"notes": ["Every transition is moved up by 1.07 eV, which makes the least direct gap 3.07 eV, as in HSE06. The band gap in HSE06 is 3.02 eV, and without phonons nothing is absorbed between the two.", "The transition across r²SCAN+rVV10's least direct gap is forbidden or nearly so: its Kane energy 2|p|²/m is under 0.01 eV. The first transition at that point whose mean Kane energy is 1 eV or more lies 1.92 eV higher.", "The polarisations' onsets lie close together: their spread, from where one reaches 1 per μm to where all do, is 0.01 eV.", "Up to 10 eV, the mean ε₂, smoothed by 0.1 eV, has 5 peaks, of which the lowest in energy and the most prominent are 0.90 at 3.3 eV, 3.0 at 5.1 eV, 2.3 at 6.9 eV and 2.9 at 7.7 eV.", "Sunlight (AM1.5G) offers 1.7 mA/cm² above the band gap of 3.02 eV, of which a film 500 nm thick on a mirror, with no reflection at its front, absorbs 0.6. With only the radiative loss of a perfect absorber with that gap, a film's efficiency would be 1.4%."]}, "run_times": {"this_property": ["HSE06 single point with band energies (18 atoms, 18 k-points, bands at 5 k-points, spin-polarised): 62 s on 16 vCPUs (Intel Xeon).", "r²SCAN+rVV10 single point with independent-particle optics (18 atoms, 72 k-points, 180 bands, k·p interpolation between the k-points, spin-polarised): 89 s on 16 vCPUs (Intel Xeon).", "r²SCAN+rVV10 single point with independent-particle optics (18 atoms, 72 k-points, 1 k-point for the optics, 44 empty bands, spin-polarised): 48 s on 16 vCPUs (Intel Xeon).", "Together these used 53 vCPU-minutes."]}}